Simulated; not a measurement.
{"formula": "K2CdHfTe4", "space_group": "P2/m", "property": "electric field gradients and quadrupole couplings", "method": {"name": "r²SCAN+rVV10", "program": "dft", "known_error": "In our tests on 74 crystals, 83 quadrupole couplings of various elements lay typically 10% from the measured ones, and within 25% four times in five, though small ones can be far off."}, "notes": ["The gradients are for atoms at rest. Vzz is the tensor's principal value of largest size. A coupling is the size of eQVzz/h, for the isotope's tabulated quadrupole moment Q (Stone, IAEA, INDC(NDS)-0833, 2021). A site's number counts its element's sites in the structure's order.", "Spin–orbit coupling is left out, which can move the gradients at and beside Hf and Te. In our tests it moved some heavy elements' by next to nothing, and Bi's in Bi₂Se₃ by over half."], "caution": "The crystal's structure or ground state is in some doubt; see the notes after the results.", "values": {"sites": {"K1": {"Vzz_1e21_V_per_m2": -0.89, "asymmetry": 0.23, "Vzz_axis": "at 44° to its shortest bond (to Te)", "isotope": "39K", "quadrupole_coupling_size_MHz": 1.3, "highest_NQR_line_MHz": 0.656}, "K2": {"Vzz_1e21_V_per_m2": -1.3, "asymmetry": 0.26, "Vzz_axis": "at 36° to its shortest bond (to Te)", "isotope": "39K", "quadrupole_coupling_size_MHz": 1.9, "highest_NQR_line_MHz": 0.959}, "Cd": {"Vzz_1e21_V_per_m2": 8.45, "asymmetry": 0.03}, "Hf": {"Vzz_1e21_V_per_m2": -6.04, "asymmetry": 0.38, "isotope": "177Hf", "quadrupole_coupling_size_MHz": 492, "highest_NQR_line_MHz": 104}, "Te1": {"Vzz_1e21_V_per_m2": -5.81, "asymmetry": 0.05}, "Te2": {"Vzz_1e21_V_per_m2": -8.79, "asymmetry": 0.67}}}, "structure": {"cell": {"a": 7.661, "b": 4.265, "c": 8.423, "beta": 108.06}, "sites": [["K", "1a", 0, 0, 0], ["K", "1e", 0.5, 0.5, 0], ["Cd", "1f", 0, 0.5, 0.5], ["Hf", "1g", 0.5, 0, 0.5], ["Te", "2m", 0.2426, 0, 0.6941], ["Te", "2n", 0.2838, 0.5, 0.2938]], "relaxed_in": "r²SCAN+rVV10", "starting_structure": "a calculated one from the Alexandria database"}, "ground_state": {"method": "r²SCAN+rVV10", "program": "dft", "energy_above_hull_meV_per_atom": 36, "magnetic_order": "none"}, "notes_on_the_results": {"notes": ["The remaining notes are on the crystal's structure and ground state.", "In r²SCAN+rVV10, a gap as narrow as this crystal's is often half the real one, or less."]}, "run_times": {"this_property": ["r²SCAN+rVV10 single point with electric field gradients (8 atoms, 144 k-points): 29 s on 4 vCPUs (Intel Xeon)."]}}